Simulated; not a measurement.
{"formula": "ScRh3", "space_group": "I4/mmm", "property": "orbital make-up of the electronic states", "method": {"name": "r²SCAN, with Löwdin's projections of the states", "program": "our DFT code", "known_error": "In our tests on 61 crystals, our DFT code and VASP agreed within 0.05 eV on a centre and 1 point on a share nine times in ten, but another choice of orbitals often changes a share by 10 to 60% of itself, and typically moves a centre by 0.1 eV, or by 0.3 for an early metal's d and 0.7 for a metal's p."}, "notes": ["Our DFT code projects the states on free atoms' orbitals, made orthogonal by Löwdin's method, and our own script averages over energy, so counts and shares are approximate.", "A shell's centre is the mean energy of the middle 80% of its filled states, over all its element's atoms, and its marks are the means around their 10% and 90% points. Its count includes its share of the bonds, so a formally empty shell has one too.", "Energies are from the Fermi level, and states are counted down to −12 eV, or −17 for Sc 3d. A shell may have gaps between its marks, so its centre is a mean and needn't be a level. Weight in a distant band can pull a mark far out, and the centre too.", "Densities of states are of both spins, and are converged to about 5%, except beside narrow peaks and in dips. Those at the Fermi level are averaged over about 0.1 eV, so beside a steep edge they take in its tail.", "The rest of the states lies in shells that aren't named, such as most elements' outer s, or in no orbital, as between the atoms. Most metals' empty p shells aren't projected on, so their neighbours' counts and shares take in part of that weight.", "The d shell of Sc is wide enough to take in part of the neighbours' states, so its weight in the filled states and at the Fermi level can be too high."], "structure": {"cell": {"a": 3.895, "c": 15.644}, "sites": [["Sc", "4e", 0, 0, 0.1202], ["Rh", "4c", 0, 0.5, 0], ["Rh", "4d", 0, 0.5, 0.25], ["Rh", "4e", 0, 0, 0.3729]], "relaxed_in": "r²SCAN", "starting_structure": "a calculated one from the Alexandria database"}, "values": {"filled_shells": {"Sc 3d": {"electrons_per_atom": 1.8, "centre_eV": -2.58, "lower_mark_eV": -4.6, "upper_mark_eV": -0.6}, "Rh 4d": {"electrons_per_atom": 8.3, "centre_eV": -2.56, "lower_mark_eV": -4.4, "upper_mark_eV": -0.7}}, "states_at_the_fermi_level_per_eV_per_atom": 0.71, "mean_states_per_eV_per_atom_in_ranges_from_the_fermi_level": {"−1.5 to 0 eV": 1.33, "−0.3 to 0 eV": 0.81, "0 to 0.3 eV": 0.75, "0 to 1.5 eV": 0.66}, "shares_at_the_fermi_level_percent": {"Rh 4d": 79, "Sc 3d": 8, "the rest": 13}, "states_at_the_fermi_level_per_eV_per_atom_of_its_element": {"Sc 3d": 0.23, "Rh 4d": 0.75}}, "ground_state": {"method": "r²SCAN", "program": "our DFT code", "energy_above_hull_meV_per_atom": 31, "magnetic_order": "none"}, "notes_on_the_results": {"notes": ["Within 1.5 eV of the Fermi level the density of states, per eV and atom and averaged over about 0.1 eV, is highest (1.74) at −1.20 eV. Within 1.5 eV of the Fermi level it is lowest (0.24) at +1.45 eV.", "The remaining notes are on the crystal's structure and ground state.", "The crystal lies 31 meV per atom above another structure of this formula, a measured one (COD 2310176) in space group Pm-3m."]}, "run_times": {"this_property": ["Our DFT code, r²SCAN single point with density of states (8 atoms, 9×9×9 k-mesh, 17×17×17 k-mesh for the density of states): 12 s on 16 vCPUs (AMD EPYC)."]}}